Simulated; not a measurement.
{"formula": "La2SnS5", "space_group": "Pbam", "property": "Seebeck coefficient against doping and temperature", "of": {"carriers": "holes"}, "method": {"name": "Boltzmann equation at a constant relaxation time, on r²SCAN's bands with spin–orbit coupling", "program": "The DFT code and BoltzTraP2 26.3.1", "known_error": "In our tests on 18 doped crystals with gaps under 1 eV in r²SCAN, it missed 76 measured coefficients by 24 μV/K in the median, and nine in ten by under 100. Our checks add no k-points between the lines that a note describes, so a value can occasionally be off by several times what they show, above all where many bands cross near an edge, as in a supercell."}, "notes": ["The undoped values hang on the gap, and the coefficient above all on the assumption that electrons and holes have the same relaxation time.", "Each mass is that of one parabolic band with as many holes and the same conductivity or Seebeck coefficient. Those are of the holes alone, and count the undoped crystal's own among them.", "The values without an axis are for grains of all orientations side by side.", "While one sign of carrier conducts, the coefficient depends on how the relaxation time changes with energy, and not on its length. The second set of values has scattering in proportion to the density of states, which in doped crystals missed measurements by more, nearly always falling short, and sometimes had the wrong sign.", "The highest power factor is sought among the dopings of 10¹⁷ to 10²¹ per cm³ that give the coefficient the carriers' own sign, and leave the Fermi level within 0.5 eV of the gap.", "Doping only moves the Fermi level in the static crystal's bands, which is crude at 10²¹ per cm³. Phonon drag and polarons are left out, and whether the crystal can be so doped or so heated isn't calculated."], "caution": "Some of these results are doubtful; see the notes after them.", "structure": {"cell": {"a": 7.978, "b": 11.352, "c": 4.024}, "sites": [["La", "4g", 0.0742, 0.3312, 0], ["Sn", "2b", 0, 0, 0.5], ["S", "2d", 0, 0.5, 0.5], ["S", "4g", 0.1867, 0.0697, 0], ["S", "4h", 0.1431, 0.7987, 0.5]], "relaxed_in": "r²SCAN", "starting_structure": "a calculated one from the Materials Project"}, "values": {"net_doping_per_cm3": [1e+18, 1e+19, 1e+20, 1e+21], "seebeck_coefficient_microvolt_per_K": {"300 K": [439, 324, 147, 44], "600 K": [-62, 203, 228, 87], "900 K": [-69, -11, 234, 118]}, "seebeck_coefficient_with_scattering_by_density_of_states_microvolt_per_K": {"300 K": [-96, 255, 95, -11], "600 K": [-200, -200, 115, 19], "900 K": [-140, -152, -81, 48]}, "seebeck_coefficient_by_axis_microvolt_per_K": {"a": {"300 K": [464, 326, 149, 36], "600 K": [41, 272, 227, 75], "900 K": [44, 107, 249, 104]}, "b": {"300 K": [325, 316, 140, 36], "600 K": [-199, 0, 210, 71], "900 K": [-181, -163, 127, 95]}, "c": {"300 K": [450, 323, 146, 56], "600 K": [-58, 216, 236, 103], "900 K": [-75, -12, 249, 137]}}, "conductivity_over_relaxation_time_1e18_per_ohm_m_s": {"300 K": [0.044, 0.4, 3.8, 24], "600 K": [0.47, 0.5, 3.1, 21], "900 K": [1.6, 1.5, 2.8, 19]}, "conductivity_over_relaxation_time_by_axis_1e18_per_ohm_m_s": {"a": {"300 K": [0.063, 0.58, 5.5, 34], "600 K": [0.5, 0.66, 4.6, 30], "900 K": [1.5, 1.5, 3.8, 25]}, "b": {"300 K": [0.018, 0.15, 1.3, 7.3], "600 K": [0.39, 0.26, 1.1, 6.3], "900 K": [1.4, 1.2, 1.0, 5.3]}, "c": {"300 K": [0.051, 0.47, 4.4, 30], "600 K": [0.53, 0.58, 3.7, 28], "900 K": [2.0, 1.8, 3.4, 25]}}, "undoped_seebeck_coefficient_microvolt_per_K": {"300 K": -178, "600 K": -92, "900 K": -75}, "undoped_seebeck_coefficient_with_scattering_by_density_of_states_microvolt_per_K": {"300 K": -361, "600 K": -193, "900 K": -138}, "undoped_seebeck_coefficient_by_axis_microvolt_per_K": {"a": {"300 K": -92, "600 K": 5, "900 K": 37}, "b": {"300 K": -327, "600 K": -209, "900 K": -182}, "c": {"300 K": -150, "600 K": -90, "900 K": -81}}, "undoped_conductivity_over_relaxation_time_1e18_per_ohm_m_s": {"300 K": 0.027, "600 K": 0.5, "900 K": 1.6}, "undoped_conductivity_over_relaxation_time_by_axis_1e18_per_ohm_m_s": {"a": {"300 K": 0.03, "600 K": 0.51, "900 K": 1.5}, "b": {"300 K": 0.022, "600 K": 0.43, "900 K": 1.4}, "c": {"300 K": 0.028, "600 K": 0.56, "900 K": 2.0}}, "undoped_carriers_of_each_sign_per_cm3": {"300 K": 1.5e+17, "600 K": 3.6e+18, "900 K": 1.5e+19}, "fermi_level_below_the_valence_band_top_eV": {"300 K": [-0.09, -0.03, 0.05, 0.22], "600 K": [-0.17, -0.12, 0.0, 0.2], "900 K": [-0.22, -0.19, -0.06, 0.17]}, "conductivity_mass_in_electron_masses": {"300 K": [0.7, 0.71, 0.75, 1.2], "600 K": [0.86, 0.86, 0.91, 1.3], "900 K": [1.1, 1.1, 1.1, 1.5]}, "seebeck_mass_in_electron_masses": {"300 K": [1.2, 1.2, 1.3, 1.5], "600 K": [1.3, 1.3, 1.4, 1.5], "900 K": [1.4, 1.4, 1.4, 1.5]}, "highest_power_factor_over_relaxation_time_1e10_W_per_m_K2_s": {"300 K": 8.1, "600 K": 20, "900 K": 29}, "doping_at_that_power_factor_per_cm3": {"300 K": 1e+20, "600 K": 3e+20, "900 K": 5e+20}, "seebeck_coefficient_at_that_power_factor_microvolt_per_K": {"300 K": 139, "600 K": 151, "900 K": 157}, "gap_of_these_bands_eV": 0.21}, "ground_state": {"method": "r²SCAN", "program": "dft", "energy_above_hull_meV_per_atom": 0, "magnetic_order": "none"}, "notes_on_the_results": {"notes": ["The undoped crystal's own electrons and holes change the coefficient by 10 μV/K or more up to 10¹⁸ per cm³ at 300 K, up to 10¹⁹ at 600 K and up to 10²⁰ at 900 K, and the second set's often at heavier doping and lower temperature too. Those values, of which some even have their sign reversed, hang on the gap, and on giving electrons and holes the same relaxation time. r²SCAN usually makes a gap too narrow. HSE06 gives these bands a gap of 0.60 eV.", "The bands have a gap of 0.21 eV, against a gap of 0.20 eV without spin–orbit coupling. r²SCAN puts empty f bands too low and filled ones too high, so these results would be unreliable if the narrow f bands of La lay near a band edge, which this calculation doesn't tell.", "Within 0.3 eV of their top, the valence bands have maxima at a point near k = (0, 0, 0.14) (2 valleys), at a point near k = (0, 0.5, 0.17) (2 valleys, 0.15 eV lower) and at the zone-boundary point k = (0.5, 0.5, 0) (one valley, 0.28 eV lower). Here k is in the reciprocal axes of the conventional cell. Valleys with a barrier of under 15 meV between them count as one. Where two bands cross, the interpolation can make the crossing look like a valley.", "The sums count the calculated bands' states within 1.2 eV of the band edges, with BoltzTraP2's limit on the Fermi function's argument (fd._FD_XMAX) set to 60. For the second set, our script finds the mean squared velocity at each energy in bins of 0.005 meV, on up to eight randomly shifted k-meshes.", "BoltzTraP2 interpolated the bands from 308 k-points that symmetry leaves distinct, and misses further points near the edges by about 1 meV. The crystal's lattice planes lie up to 11.4 Å apart, so each k-point near a band edge was put on a line of 12 across the zone, at right angles to those planes. As a check, the sums were repeated with lines of half as many, and with a Fourier series that is smoother from one line to the next, and on a coarser mesh of the interpolated bands, each time with other random shifts. That changes the given tables of Seebeck coefficients and conductivities by 5% or less, with a coefficient's size taken as at least 86 μV/K and at most 500.", "The remaining notes are on the crystal's structure and ground state.", "In r²SCAN, a gap as narrow as this crystal's is often half the real one, or less."]}, "run_times": {"this_property": ["r²SCAN+SOC single point with band energies, 3 runs (16 atoms, 60 k-points): from 28 s (bands at 30 k-points) to 67 s (bands at 76 k-points) on 16 vCPUs (AMD EPYC), summing to 2.4 min.", "r²SCAN+SOC single point with band energies (16 atoms, 60 k-points, bands at 189 k-points): 18 min on 16 vCPUs (Intel Xeon).", "BoltzTraP2, band interpolation and Boltzmann transport, 4 runs (16 atoms, 7 bands): from 5 s (229 irreducible k-points) to 17 s (308 irreducible k-points) on 4 vCPUs (Intel Xeon), summing to 34 s.", "BoltzTraP2, band interpolation and search for valleys (16 atoms, 7 bands, 125 irreducible k-points): 2 s on 4 vCPUs (Intel Xeon).", "Together these used 5.5 vCPU-hours."]}}